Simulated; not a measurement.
{"material": "amorphous Al₃₇Sr₃₀B₂₇Si₆ oxide", "family": "silicate glasses and oxynitrides", "design": {"base": "Al", "second": "Sr", "second_percent": 30, "third": "B", "third_percent": 27, "fourth": "Si", "fourth_percent": 6, "nitrogen": 0}, "nominal_atomic_percent": {"Al": 15.55, "B": 11.34, "O": 57.98, "Si": 2.52, "Sr": 12.61}, "method": "One cell of this glass, which learned potentials quenched from the melt and DFT then relaxed. One cell's values scatter about the glass's. Springs kept the hot anions from pairing. So fast a quench leaves more disorder than a real glass has, and the composition may really crystallise or unmix. VASP then calculated the cells in r²SCAN+rVV10 at one k-point, without spin. A cell counts as relaxed if no force is over 0.15 eV/Å. A learned potential proposes how the ions follow a strain or a field, and directions in which it slides are pinned. That can leave one cell's modulus a fifth too high. The moduli are Voigt's averages, an upper bound. Neighbours are counted within 1.32 times the cation's usual distance to its three nearest anions, and their means are over the cations. The mean bond length averages each kind of bond's median. The formation energy is from the elements' crystals and molecules, whose runs had their own cutoff and k-meshes, with no correction. The electrons' responses are plain r²SCAN's. The spectrum is of independent electrons on a finer mesh, with the empty bands raised by HSE06's shift. Tauc's line is fitted where α is 30,000 to 200,000 per cm, and no gap is given where it ends well below the cells' lowest transitions. The index is at 633 nm, from ε∞ in a finite field, with that spectrum's dispersion.", "check_against_measurements": {"summary": "Against measurements on dense films and bulk glasses of oxides and oxynitrides, this method's mean error, and its root-mean-square error in a change, were: density 1% low and 5% (45 cases); Young's modulus 18% low and 21% (29 cases); index 1% high and 3% (34 cases); dielectric constant κ 3% low and 37% (76 cases); Tauc gap 13% low and 23% (31 cases, and 1 with no value). Over amorphous materials of all sorts, they were 1% high and 2% for 50 bond lengths, and 1% high and 13% for 53 coordination numbers. No formation energy or thermal conductivity was compared.", "properties": {"density": {"bar": "met", "least_change_taken_as_resolved": "12%"}, "Young's modulus": {"bar": "missed, with an error in a change of 21% (23% among films), against a bar of 11% and 64% for predicting no change", "least_change_taken_as_resolved": "26%"}, "refractive index": {"bar": "missed, with an error in a change of 4.1% among films, against a bar of 3.5% and 19% for predicting no change", "least_change_taken_as_resolved": "7%"}, "dielectric constant κ": {"bar": "missed, with an error in a change of 37% (45% among films), against a bar of 15% and 90% for predicting no change", "least_change_taken_as_resolved": "57%"}, "Tauc gap": {"bar": "missed, with an error in a change of 23%, against a bar of 9% and 39% for predicting no change", "least_change_taken_as_resolved": "26%"}, "mean bond length": {"bar": "missed, with an error in a change of 2.7% among films, against a bar of 2% and 22% for predicting no change", "least_change_taken_as_resolved": "4%"}, "mean coordination number": {"bar": "missed, with an error in a change of 13% (15% among films), against a bar of 10% and 69% for predicting no change", "least_change_taken_as_resolved": "17%"}}}, "atoms_in_the_cell": {"Al": 16, "B": 12, "O": 59, "Si": 2, "Sr": 13}, "density_g_per_cm3": 3.268, "youngs_modulus_gpa": 56.476, "mean_coordination": 4.767, "mean_bond_length_angstrom": 2.093, "formation_energy_ev_per_atom": -3.079, "static_dielectric_constant": 8.467, "refractive_index": 1.626, "tauc_gap_ev": 5.928, "bulk_modulus_gpa": 46.69, "shear_modulus_gpa": 21.748, "electronic_dielectric_constant": 2.601, "hse06_gap_between_levels_at_gamma_ev": 5.578, "failures": [], "structure_from_the_learned_potential": {"cubic_cell_side_angstrom": 11.131, "positions_angstrom": {"Al": [[0.623, 1.798, 7.441], [9.723, 10.466, 0.646], [7.105, 1.741, 5.258], [1.852, 5.241, 10.083], [5.823, 1.24, 8.392], [1.874, 3.808, 1.005], [10.004, 2.307, 5.069], [2.657, 9.178, 6.283], [2.576, 9.469, 3.301], [5.707, 8.694, 3.162], [7.077, 3.665, 9.21], [1.042, 10.625, 9.825], [1.747, 1.169, 2.119], [8.261, 7.675, 1.815], [8.66, 3.481, 7.243], [1.337, 6.956, 4.949]], "B": [[3.304, 10.941, 8.557], [10.975, 4.59, 6.32], [1.526, 7.916, 10.241], [10.173, 1.568, 2.498], [8.652, 8.603, 5.986], [2.026, 4.451, 7.444], [7.202, 0.07, 10.454], [4.914, 7.582, 5.466], [7.314, 10.259, 4.888], [9.49, 7.025, 4.658], [7.349, 8.292, 9.128], [3.4, 4.896, 5.273]], "O": [[2.655, 8.031, 10.986], [2.702, 5.903, 4.696], [2.796, 11.076, 9.849], [11.098, 0.815, 4.553], [1.417, 7.996, 6.342], [9.564, 0.395, 2.11], [5.946, 2.004, 4.017], [8.938, 7.462, 3.503], [4.13, 0.821, 8.125], [8.752, 3.44, 0.796], [0.308, 0.595, 8.659], [9.401, 8.914, 1.313], [6.497, 4.153, 1.856], [2.964, 9.903, 7.801], [1.511, 4.746, 2.366], [9.455, 2.378, 3.349], [0.103, 11.062, 0.064], [2.715, 2.229, 1.106], [10.737, 6.497, 4.706], [8.072, 0.265, 5.075], [1.449, 3.215, 7.995], [0.904, 6.679, 10.049], [6.184, 8.058, 9.564], [0.963, 5.284, 6.804], [8.709, 7.18, 5.832], [9.804, 9.255, 6.136], [7.017, 4.887, 10.447], [0.2, 2.041, 1.937], [6.329, 0.183, 0.335], [4.058, 8.653, 5.414], [0.9, 3.854, 10.677], [1.852, 1.252, 6.322], [8.586, 0.04, 10.61], [0.864, 8.918, 9.551], [8.51, 8.504, 8.689], [4.088, 9.066, 2.524], [5.601, 7.324, 4.268], [7.103, 4.483, 7.63], [8.468, 2.656, 8.824], [6.334, 1.505, 6.782], [9.862, 4.76, 7.098], [2.719, 5.096, 8.575], [5.144, 6.795, 6.535], [2.173, 10.317, 4.905], [3.054, 4.192, 6.428], [6.512, 10.117, 3.827], [1.645, 10.596, 2.349], [6.594, 8.201, 1.743], [1.553, 8.047, 3.516], [4.515, 4.39, 4.672], [11.01, 3.799, 5.192], [8.281, 3.039, 5.522], [8.447, 5.993, 1.318], [7.425, 9.22, 5.835], [5.616, 2.705, 9.331], [3.134, 4.855, 0.175], [2.447, 1.58, 3.774], [6.773, 11.11, 9.126], [10.102, 1.95, 6.827]], "Si": [[7.643, 4.644, 0.821], [1.551, 0.732, 4.846]], "Sr": [[10.572, 9.61, 3.595], [4.73, 9.411, 0.111], [7.34, 1.615, 2.051], [3.209, 2.536, 9.771], [3.0, 6.615, 2.047], [10.248, 2.254, 10.46], [6.715, 5.359, 5.31], [10.767, 7.309, 7.873], [4.478, 3.3, 2.61], [5.096, 5.935, 8.695], [8.958, 11.033, 7.771], [4.13, 2.094, 5.79], [10.344, 4.67, 2.736]]}}, "structure_relaxed_by_dft": {"cubic_cell_side_angstrom": 11.112, "positions_angstrom": {"Al": [[0.616, 1.828, 7.435], [9.713, 10.422, 0.651], [7.085, 1.742, 5.253], [1.806, 5.258, 10.095], [5.811, 1.26, 8.384], [1.883, 3.784, 1.01], [9.971, 2.302, 5.048], [2.655, 9.161, 6.279], [2.601, 9.44, 3.325], [5.736, 8.673, 3.108], [7.073, 3.689, 9.2], [1.041, 10.614, 9.809], [1.742, 1.144, 2.105], [8.268, 7.638, 1.812], [8.659, 3.484, 7.229], [1.35, 6.898, 4.994]], "B": [[3.307, 10.937, 8.543], [10.961, 4.598, 6.262], [1.486, 7.902, 10.248], [10.152, 1.545, 2.5], [8.626, 8.578, 6.007], [2.021, 4.496, 7.425], [7.176, 0.056, 10.441], [4.907, 7.575, 5.421], [7.324, 10.23, 4.879], [9.467, 7.011, 4.657], [7.292, 8.296, 9.066], [3.452, 4.903, 5.289]], "O": [[2.634, 7.998, 10.97], [2.758, 5.906, 4.698], [2.789, 11.067, 9.837], [11.064, 0.811, 4.545], [1.414, 7.981, 6.362], [9.553, 0.362, 2.113], [5.917, 1.95, 4.01], [8.877, 7.458, 3.522], [4.114, 0.858, 8.118], [8.714, 3.401, 0.789], [0.324, 0.622, 8.652], [9.428, 8.859, 1.312], [6.472, 4.137, 1.866], [3.008, 9.889, 7.783], [1.554, 4.712, 2.389], [9.422, 2.363, 3.336], [0.107, 11.034, 0.072], [2.712, 2.201, 1.086], [10.721, 6.496, 4.666], [8.059, 0.268, 5.105], [1.426, 3.264, 7.962], [0.82, 6.675, 10.108], [6.124, 8.06, 9.494], [0.982, 5.315, 6.694], [8.708, 7.152, 5.853], [9.781, 9.237, 6.144], [7.012, 4.906, 10.441], [0.199, 2.027, 1.938], [6.289, 0.167, 0.332], [4.045, 8.648, 5.382], [0.872, 3.855, 10.688], [1.831, 1.272, 6.313], [8.56, 0.008, 10.61], [0.855, 8.908, 9.525], [8.459, 8.506, 8.635], [4.106, 9.062, 2.513], [5.601, 7.317, 4.225], [7.115, 4.501, 7.618], [8.451, 2.657, 8.81], [6.318, 1.532, 6.777], [9.872, 4.759, 7.075], [2.646, 5.177, 8.568], [5.129, 6.776, 6.488], [2.163, 10.303, 4.914], [3.107, 4.228, 6.47], [6.591, 10.067, 3.769], [1.654, 10.553, 2.361], [6.602, 8.163, 1.685], [1.583, 8.015, 3.553], [4.552, 4.358, 4.689], [10.977, 3.794, 5.142], [8.257, 3.044, 5.506], [8.459, 5.949, 1.352], [7.4, 9.195, 5.839], [5.607, 2.73, 9.318], [3.118, 4.844, 0.162], [2.435, 1.571, 3.759], [6.754, 11.1, 9.107], [10.078, 1.979, 6.817]], "Si": [[7.624, 4.625, 0.833], [1.539, 0.731, 4.84]], "Sr": [[10.584, 9.563, 3.592], [4.691, 9.385, 0.087], [7.32, 1.579, 2.049], [3.202, 2.557, 9.747], [3.012, 6.602, 2.066], [10.222, 2.236, 10.46], [6.73, 5.357, 5.275], [10.722, 7.288, 7.877], [4.458, 3.274, 2.616], [5.047, 5.929, 8.642], [8.938, 11.032, 7.752], [4.108, 2.093, 5.796], [10.355, 4.64, 2.693]]}}, "run_times": ["melt and quench on the learned potential PET-MAD-S 1.6 (with VASP's single points, to correct its pressure), 6 runs (98 to 102 atoms): 8,747 to 10,978 s each on 4 vCPUs (AMD EPYC).", "r²SCAN+rVV10 relaxation in VASP, 6 runs (98 to 102 atoms): 200 to 1,417 s each on 16 vCPUs (AMD EPYC, Intel Xeon).", "r²SCAN response to a field in VASP, 4 runs (98 to 102 atoms): 1,292 to 2,056 s each on 16 vCPUs (AMD EPYC, Intel Xeon).", "r²SCAN+rVV10 force constants in VASP, 4 runs (98 to 102 atoms): 477 to 745 s each on 16 vCPUs (AMD EPYC, Intel Xeon).", "r²SCAN+rVV10 elastic constants in VASP, 6 runs (98 to 102 atoms): 741 to 1,561 s each on 16 vCPUs (AMD EPYC).", "HSE06 levels in VASP, 4 runs (98 to 102 atoms): 181 to 203 s each on 16 vCPUs (AMD EPYC).", "r²SCAN optical spectrum in VASP, 4 runs (98 to 102 atoms): 531 to 898 s each on 16 vCPUs (AMD EPYC)."]}